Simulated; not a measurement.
{"formula": "Fr2NaAmI6", "space_group": "Fm-3m", "property": "relaxed structure and formation energy", "method": {"name": "r²SCAN+rVV10", "program": "dft", "known_error": "On compounds of Pa to Cm in our tests, with or without rVV10, it missed over 50 measured formation enthalpies by 0.07 to 0.08 eV per atom and 147 volumes by 2.2% on average."}, "notes": ["DFT took every step of the relaxation. No distortion of lower symmetry was looked for, except any that an order of spins or orbitals brings, so the crystal may be unstable against one.", "The values with spin–orbit coupling rest on a further run, with no atom moved and the spins started along c. All the others leave it out. With Pa to Cm we haven't tested the coupling's effect on the formation energy against measurement, and it can differ much between functionals and between programs.", "The hull is built from a list of measured and predicted phases of these elements, in the same method. Most of those were relaxed by a learned potential and then loosely by DFT, which in a few left the potential's cell as it was.", "The density takes Am's mass number as 243.", "Our list of phases has no other structure of this formula, so none was compared.", "Nearly all the compounds of Am and Fr from which the hull is built are copies of like elements' compounds, so a missing competing phase is likelier than usual.", "A partly filled 5f shell has several states in r²SCAN, and a calculation can end in one that is up to 0.1 eV per atom above the lowest, with another gap and another ranking of the magnetic orders. In our tests against measurement, r²SCAN bound trivalent americium too weakly, by about 0.8 eV for each Am atom, and tetravalent by 0.4. So it can make americium divalent where it really isn't.", "The moments on americium are the spins alone, without the orbital moment. In trivalent americium, the usual kind, the orbital moment cancels the spin, so americium may really have no moment.", "Francium and americium have no stable isotopes, so this crystal is radioactive.", "r²SCAN+rVV10 can choose the wrong magnetic order, or give one to a crystal that really has none."], "caution": "Some of these results are doubtful; see the notes after them.", "structure": {"cell": {"a": 12.243}, "sites": [["Fr", "8c", 0.25, 0.25, 0.25], ["Na", "4a", 0, 0, 0], ["Am", "4b", 0.5, 0.5, 0.5], ["I", "24e", 0.2503, 0, 0]], "relaxed_in": "r²SCAN+rVV10", "before_relaxation": {"source": "a guess, made by putting other elements into another crystal's structure, with its cell estimated from like compounds, by learned potentials and a fit to DFT's volumes", "space_group": "Fm-3m", "cell": {"a": 12.533}, "sites": [["Fr", "8c", 0.25, 0.25, 0.25], ["Na", "4a", 0, 0, 0], ["Am", "4b", 0.5, 0.5, 0.5], ["I", "24e", 0.2525, 0, 0]]}}, "values": {"formation_energy_eV_per_atom": -1.551, "energy_above_hull_meV_per_atom": 5, "band_gap_eV": 0.2, "gap_is_direct": false, "least_direct_gap_eV": 0.29, "density_g_per_cm3": 5.33, "volume_Å3_per_atom": 45.88, "magnetic_order": "ferromagnetic", "kind_of_order_is_decided_in_this_method": false, "net_moment_μB_per_formula_unit": 6.0, "formation_energy_with_spin_orbit_eV_per_atom": -1.548, "band_gap_with_spin_orbit_eV": 0.16, "dimensions_of_bonding": 3, "is_polar": false, "nearest_neighbours_Å": {"Am–I": 3.06, "Na–I": 3.06, "Fr–I": 4.33}, "neighbours": {"Fr": "12 I at 4.33 Å [FrI₁₂ cuboctahedron]", "Na": "6 I at 3.06 Å [NaI₆ octahedron]", "Am": "6 I at 3.06 Å [AmI₆ octahedron]", "I": "1 Am at 3.06 Å, 1 Na at 3.06 Å and 4 Fr at 4.33 Å"}, "lowest_mixture_of_other_formulas": [{"formula": "Fr3AmI6", "space_group": "P4_2/m", "share_of_atoms": 0.667, "formation_energy_eV_per_atom": -1.62, "structure_is_by_analogy": true}, {"formula": "NaI", "space_group": "Fm-3m", "share_of_atoms": 0.2, "formation_energy_eV_per_atom": -1.472, "structure_is_from": "the Materials Project"}, {"formula": "AmI3", "space_group": "Cmcm", "share_of_atoms": 0.133, "formation_energy_eV_per_atom": -1.357, "structure_is_by_analogy": true}], "energy_above_that_mixture_meV_per_atom": 5}, "notes_on_the_results": {"notes": ["Through its 6 I, Na shares corners with 6 Am. Through its 6 I, Am shares corners with 6 Na. That count leaves out Fr.", "The formation energy is relative to bcc Fr (a calculated form, as the solid has never been made), bcc Na, double hcp Am (antiferromagnetic in r²SCAN+rVV10, unlike the real metal) and solid I₂.", "The relaxed crystal is itself among the listed phases, one built by analogy with a form of Cs₂NaCeI₆.", "The magnetic order is undecided, since the lowest states are too close to rank with confidence. The spins lie 8.6 Å or more apart and hardly couple, so they would be paramagnetic at all but the lowest temperatures.", "A distortion to a lower symmetry strains the crystal by up to 1.4% and shifts atoms by up to 0.02 Å, which is averaged out in the structure that is given.", "The band gap is indirect, from Γ to L. Both edges of the gap belong to the majority spin. The least direct gap within one spin lies at L. r²SCAN puts the filled 5f levels of americium too high and the empty ones too low, so the real gap may be much wider than r²SCAN's, as it was by 1.5 to 2 eV in our tests of three dioxides.", "Spin–orbit coupling changes the gap by at most a third, and on average narrows the direct gaps by under a third of the least one, so the bands are taken not to be inverted by it."]}, "run_times": {"relaxation_and_ground_state": ["r²SCAN+rVV10 single point, 9 runs (10 atoms, spin-polarised): from 70 s (3×3×3 k-mesh, light settings) to 1.9 min (3×3×3 k-mesh) on 4 vCPUs (Intel Xeon), summing to 13 min.", "r²SCAN+rVV10 single point, 5 runs (20 atoms, spin-polarised): from 57 s (32 k-points, light settings) to 4.7 min (63 k-points) on 16 vCPUs (Intel Xeon), summing to 11 min.", "r²SCAN+rVV10 relaxation, 6 runs (spin-polarised): from 73 s (10 atoms, 108 k-points, 2 steps) to 5.0 min (10 atoms, 5×5×5 k-mesh, 9 steps) on 16 vCPUs, summing to 15 min.", "r²SCAN+rVV10 single point with band energies, 3 runs (10 atoms, spin-polarised): from 20 s (3×3×3 k-mesh, bands at 13 k-points) to 85 s (108 k-points, bands at 30 k-points) on 16 vCPUs, summing to 3.0 min.", "r²SCAN+rVV10+SOC single point with band energies, 2 runs (10 atoms, 3×3×3 k-mesh): 2.8 min (bands at 13 k-points) and 24 min (with a search for the band edges over many further k-points) on 16 vCPUs.", "Together these used 16 vCPU-hours."]}}